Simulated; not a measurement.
{"formula": "InGa2CrS6", "space_group": "C2/c", "property": "Bader charges", "method": {"name": "r²SCAN, with Bader's analysis of the density", "program": "our DFT code", "known_error": "In our tests on over 100 crystals, our DFT code's and VASP's mean charges of an element differed by 0.01 e in the median, and by about 0.3 e at most, in perchlorates, where our DFT code's match a calculation with all the electrons."}, "notes": ["Sites are numbered by element in the order of the structure's list, and are given only where an element's atoms differ by 0.05 e or more.", "A Bader charge is not an oxidation state: in a salt it's usually smaller, and in an alloy it also counts how the atoms share the space.", "Our own script averages the atoms' charges, and gives any maximum of the density on a bond between two like atoms of a non-metal or metalloid to those atoms.", "The remaining notes are on the crystal's structure and ground state.", "r²SCAN can choose the wrong magnetic order, or give one to a crystal that really has none."], "caution": "The crystal's structure or ground state is in some doubt; see the notes after the results.", "structure": {"cell": {"a": 11.912, "b": 10.943, "c": 6.369, "beta": 101.62}, "sites": [["In", "4e", 0, 0.2309, 0.25], ["Ga", "8f", 0.191, 0.0947, 0.8001], ["Cr", "4e", 0, 0.5887, 0.25], ["S", "8f", 0.1086, 0.4201, 0.1161], ["S", "8f", 0.1262, 0.2677, 0.6232], ["S", "8f", 0.132, 0.0765, 0.1128]], "relaxed_in": "r²SCAN", "starting_structure": "a calculated one from the Alexandria database"}, "values": {"mean_charges_e": {"In": 1.49, "Ga": 1.35, "Cr": 1.45, "S": -0.94}, "charges_of_unlike_sites_e": {"S1": -0.96, "S2": -0.91, "S3": -0.95}, "mean_basin_volumes_Å3": {"In": 14.9, "Ga": 12.5, "Cr": 10.1, "S": 25.6}}, "ground_state": {"method": "r²SCAN", "program": "our DFT code", "energy_above_hull_meV_per_atom": 48, "magnetic_order": "antiferromagnetic"}, "notes_on_the_results": {"notes": ["The remaining notes are on the crystal's structure and ground state.", "Without a U, the gap in r²SCAN of a compound with moments on an open d shell can be several times too narrow."]}, "run_times": {"this_property": ["Our DFT code, r²SCAN single point with Bader charges (40 atoms, 48 k-points, spin-polarised): 2.0 min on 16 vCPUs (AMD EPYC)."]}}